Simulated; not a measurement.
{"formula": "Tl3UPu3Te8", "space_group": "R-3m", "property": "orbital make-up of the electronic states", "method": {"name": "r²SCAN+rVV10, with Löwdin's projections of the states", "program": "our DFT code", "known_error": "In our tests on 61 crystals, our DFT code and VASP agreed within 0.05 eV on a centre and 1 point on a share nine times in ten, but another choice of orbitals often changes a share by 10 to 60% of itself, and typically moves a centre by 0.1 eV, or by 0.3 for an early metal's d and 0.7 for a metal's p."}, "notes": ["Our DFT code projects the states on free atoms' orbitals, made orthogonal by Löwdin's method, and our own script averages over energy, so counts and shares are approximate.", "A shell's centre is the mean energy of the middle 80% of its filled states, over all its element's atoms, and its marks are the means around their 10% and 90% points. Its count includes its share of the bonds, so a formally empty shell has one too.", "In reality the 5f states of U and Pu are much changed by spin–orbit coupling and by correlation, which are left out, so their figures are only a rough guide.", "Densities of states are of both spins, and are converged to about 5%, except beside narrow peaks and in dips. Those at the Fermi level are averaged over about 0.1 eV, so beside a steep edge they take in its tail.", "The rest of the states lies in shells that aren't named, such as most elements' outer s, or in no orbital, as between the atoms. Most metals' empty p shells aren't projected on, so their neighbours' counts and shares take in part of that weight.", "The d shells of U and Pu are wide enough to take in part of the neighbours' states, so their weight in the filled states and at the Fermi level can be too high.", "These states are calculated without spin–orbit coupling, which would split Te 5p and Tl 6p.", "The remaining notes are on the crystal's structure and ground state.", "A partly filled 5f shell has several states in r²SCAN, and a calculation can end in one that is up to 0.1 eV per atom above the lowest, with another gap and another ranking of the magnetic orders. In our tests, r²SCAN's volumes for metals with moments on uranium, plutonium or americium ran from 6% too small to 15% too large.", "The ground state's moments on uranium and plutonium are the spins alone, without the orbital moments that spin–orbit coupling brings. The real moments on uranium and plutonium, and their order, may be quite different, and in many such metals they vanish.", "r²SCAN+rVV10 can give a metal moments that are too large, or that the real one lacks, and can choose the wrong order."], "caution": "The crystal's structure or ground state is in some doubt; see the notes after the results.", "structure": {"cell": {"a": 8.96, "c": 24.149}, "sites": [["Tl", "9d", 0.5, 0, 0.5], ["U", "3a", 0, 0, 0], ["Pu", "9e", 0.5, 0, 0], ["Te", "6c", 0, 0, 0.2604], ["Te", "18h", 0.1641, 0.8359, 0.0723]], "relaxed_in": "r²SCAN+rVV10", "starting_structure": "a calculated one from the Alexandria database"}, "values": {"filled_shells": {"Tl 6s": {"electrons_per_atom": 1.9, "centre_eV": -4.95, "lower_mark_eV": -6.0, "upper_mark_eV": -1.4}, "Tl 6p": {"electrons_per_atom": 1.0, "centre_eV": null, "lower_mark_eV": null, "upper_mark_eV": -1.7}, "U 6d": {"electrons_per_atom": 2.4, "centre_eV": null, "lower_mark_eV": null, "upper_mark_eV": -1.5}, "U 5f": {"electrons_per_atom": 2.9, "centre_eV": -0.82, "lower_mark_eV": -1.9, "upper_mark_eV": -0.2}, "Pu 6d": {"electrons_per_atom": 2.1, "centre_eV": null, "lower_mark_eV": null, "upper_mark_eV": -1.4}, "Pu 5f": {"electrons_per_atom": 5.4, "centre_eV": -1.0, "lower_mark_eV": -2.0, "upper_mark_eV": -0.5}, "Te 5s": {"electrons_per_atom": 1.6, "centre_eV": -10.72, "lower_mark_eV": -11.4, "upper_mark_eV": -9.3}, "Te 5p": {"electrons_per_atom": 4.3, "centre_eV": -2.25, "lower_mark_eV": -3.8, "upper_mark_eV": -1.2}}, "states_at_the_fermi_level_per_eV_per_atom": 0.21, "mean_states_per_eV_per_atom_in_ranges_from_the_fermi_level": {"−1.5 to 0 eV": 1.08, "−0.3 to 0 eV": 0.22, "0 to 0.3 eV": 0.22, "0 to 1.5 eV": 0.52}, "shares_at_the_fermi_level_percent": {"U 5f": 56, "Te 5p": 19, "Pu 5f": 11, "Pu 6d": 9, "U 6d": 2, "Tl 6p": 1, "the rest": 1}, "states_at_the_fermi_level_per_eV_per_atom_of_its_element": {"Tl 6s": 0.001, "Tl 6p": 0.01, "U 6d": 0.052, "U 5f": 1.74, "Pu 6d": 0.09, "Pu 5f": 0.11, "Te 5s": 0.002, "Te 5p": 0.073}}, "ground_state": {"method": "r²SCAN+rVV10", "program": "our DFT code", "energy_above_hull_meV_per_atom": 30, "magnetic_order": "antiferromagnetic", "kind_of_order_is_decided_in_this_method": false}, "notes_on_the_results": {"notes": ["Part of Tl 6p lies far down, among the s bands, which pull its lower mark down to −10.8 eV, and can pull its centre too, which comes out at −3.91 eV, so neither is given as a value.", "Part of U 6d lies far down, among the s bands, which pull its lower mark down to −10.4 eV, and can pull its centre too, which comes out at −3.31 eV, so neither is given as a value.", "Part of Pu 6d lies far down, among the s bands, which pull its lower mark down to −10.7 eV, and can pull its centre too, which comes out at −3.65 eV, so neither is given as a value.", "Energies are from the Fermi level, and states are counted down to −12 eV, or −17 for Tl 6s, Tl 6p, U 6d, Pu 6d, Te 5s and Te 5p. A shell may have gaps between its marks, so its centre is a mean and needn't be a level. Weight in a distant band can pull a mark far out, and the centre too.", "Within 1.5 eV of the Fermi level the density of states, per eV and atom and averaged over about 0.1 eV, is highest (1.99) at −0.55 eV. It stays above half of that from −0.88 to −0.43 eV. Within 1.5 eV of the Fermi level it is lowest (0.14) at +0.85 eV.", "The remaining notes are on the crystal's structure and ground state.", "The magnetic order is undecided, since the lowest states are too close to rank with confidence.", "DFT can miss strong correlation in the 5f bands of uranium and plutonium, so the real states at the Fermi level may be quite different."]}, "run_times": {"this_property": ["Our DFT code, r²SCAN+rVV10 single point with density of states (30 atoms, 5×5×5 k-mesh, 9×9×9 k-mesh for the density of states, spin-polarised): 27 min on 16 vCPUs (Intel Xeon)."]}}